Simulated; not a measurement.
{"formula": "InSbS4", "space_group": "P2/m", "property": "relaxed structure and formation energy", "method": {"name": "r²SCAN+rVV10", "program": "dft", "known_error": "On layered crystals in our tests, it missed measured formation enthalpies by 0.08 eV per atom and volumes by 1.9% on average. Its competing phases and elements may have used any of our builds. Put on one zero, their energies agreed within 0.13 meV per atom in nine of ten, but about one magnetic run in fifty ended in another state."}, "notes": ["A learned potential took the relaxation's first steps, and DFT finished it. No distortion of lower symmetry was looked for, except any that an order of spins or orbitals brings, so the crystal may be unstable against one.", "The values with spin–orbit coupling rest on a further run, with no atom moved. All the others leave it out.", "The hull is built from a list of measured and predicted phases of these elements, in the same method. Most of those were relaxed by a learned potential and then loosely by DFT, which in a few left the potential's cell as it was.", "A label such as S1 counts that element's sites, in the structure's order.", "The formation energy is relative to fcc In, rhombohedral Sb and orthorhombic S₈.", "Without spin–orbit coupling, a narrow gap in r²SCAN+rVV10 of a compound of Sb, Te, Hg or Tl can be too wide as well as too narrow."], "caution": "Some of these results are doubtful; see the notes after them.", "values": {"formation_energy_eV_per_atom": -0.398, "energy_above_hull_meV_per_atom": 66, "cohesive_energy_eV_per_atom": 3.36, "band_gap_eV": 0.56, "gap_is_direct": false, "least_direct_gap_eV": 0.95, "density_g_per_cm3": 4.38, "volume_Å3_per_atom": 23.03, "magnetic_order": "none", "formation_energy_with_spin_orbit_eV_per_atom": -0.393, "band_gap_with_spin_orbit_eV": 0.57, "least_direct_gap_with_spin_orbit_eV": 0.96, "dimensions_of_bonding": 2, "is_polar": false, "nearest_neighbours_Å": {"Sb–S": 2.5, "In–S": 2.61}, "neighbours": {"In": "6 S (4 at 2.61 and 2 at 2.64 Å) [InS₆ octahedron, angles 87 to 93°]", "Sb": "6 S (2 at 2.50 and 4 at 2.56 Å) [SbS₆ octahedron]", "S1": "2 Sb at 2.56 Å and 1 In at 2.64 Å", "S2": "1 Sb at 2.50 Å and 2 In at 2.61 Å"}, "shortest_distances_of_other_pairs_Å": {"In–In": 3.67, "Sb–Sb": 3.67, "In–Sb": 3.68}, "lowest_mixture_of_other_formulas": [{"formula": "InSbS3", "space_group": "Pnma", "share_of_atoms": 0.833, "formation_energy_eV_per_atom": -0.557, "structure_is_from": "the Materials Project"}, {"formula": "S", "share_of_atoms": 0.167}], "energy_above_that_mixture_meV_per_atom": 66}, "structure": {"cell": {"a": 6.381, "b": 3.666, "c": 5.909, "beta": 89.8}, "sites": [["In", "1a", 0, 0, 0], ["Sb", "1e", 0.5, 0.5, 0], ["S", "2m", 0.3423, 0, 0.251], ["S", "2n", 0.1817, 0.5, 0.7544]], "relaxed_in": "r²SCAN+rVV10", "before_relaxation": {"source": "a calculated one from the Alexandria database", "space_group": "P2/m", "cell": {"a": 6.456, "b": 3.697, "c": 6.601, "beta": 90.12}, "sites": [["In", "1a", 0, 0, 0], ["Sb", "1e", 0.5, 0.5, 0], ["S", "2m", 0.3456, 0, 0.2278], ["S", "2n", 0.1818, 0.5, 0.7798]]}}, "notes_on_the_results": {"notes": ["With a gap as narrow as this crystal's, r²SCAN+rVV10 can put the wrong valley lowest, as it does in Ge.", "Through its 6 S, In shares edges with 2 In and 4 Sb. Through its 6 S, Sb shares edges with 4 In and 2 Sb.", "The strongest bonds, judged by their lengths, form layers, and the shortest contact between those is S–S at 3.57 Å.", "Another structure of this formula, one built by analogy with a form of InPS₄, in space group I-4, lies 70 meV per atom above the crystal.", "No moments survive from a start with parallel spins.", "The band gap is indirect, from the zone-boundary point k = (0.5, 0, 0) to a point near k = (0.46, 0.5, −0.38). The least direct gap lies at Γ. Here k is in the reciprocal axes of the conventional cell."]}, "run_times": {"relaxation_and_ground_state": ["The learned potential PET-MAD, first guess at the structure, which DFT may not use (6 atoms): 10 s on 4 vCPUs (Intel Xeon).", "r²SCAN+rVV10 single point, 2 runs (6 atoms): 5 s (90 k-points) and 8 s (60 k-points, spin-polarised) on 4 vCPUs (Intel Xeon).", "r²SCAN+rVV10 relaxation, 2 runs (6 atoms): 14 s (128 k-points, 8 steps) and 14 s (280 k-points, 2 steps) on 4 vCPUs (Intel Xeon 6975P-C).", "r²SCAN+rVV10 single point with band energies, 3 runs (6 atoms, 168 k-points): from 8 s (bands at 39 k-points) to 10 s (bands at 10 k-points) on 4 vCPUs (Intel Xeon), summing to 27 s.", "r²SCAN+rVV10+SOC single point with band energies (6 atoms, 90 k-points, bands at 14 k-points): 15 s on 4 vCPUs (Intel Xeon 6975P-C).", "Together these used 6.2 vCPU-minutes."]}}